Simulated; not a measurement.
{"formula": "LiMg4Os2H13", "space_group": "P6_3/mmc", "property": "point defect", "of": {"defect": "Sc on Mg's site", "site": ["Mg", "4f", "1/3", "2/3", 0.5525]}, "method": {"name": "r²SCAN supercell at one k-point, searched from several starting structures in PBEsol, corrected for its size, and set against HSE06's band edges", "program": "VASP 6.6.1, with our DFT code for the band edges and the permittivity, and pydefect 0.10.1 for the correction"}, "notes": ["Charges from +1 to −1 were calculated, in a supercell of 160 atoms whose images lie 9.4 Å apart. There, at one mean-value k-point, away from Γ, VASP relaxed eleven defect structures with PBEsol, and then, with r²SCAN, the best at each charge that the defect held. A relaxation stops, often at its first step in the second functional, once it is predicted to gain under 4 meV more in the first or 8 meV in the second, and that gain is counted. One that runs out of steps may have up to 50 meV left. The size correction (after Kumagai and Oba) uses a static permittivity of 8.5 to 18.9 by axis. Of two sites it is on the one that is lowest at a charge of +1, by 0.19 eV in PBEsol. Its other charges were started only there, and on another site its levels may differ.", "Where Sc has a partly filled d or f shell, its levels are less sure, since r²SCAN misplaces such a shell.", "Only the nearest neighbours are listed, so longer bonds may be left out. In such a compound of Os, HSE06's gap may be too wide as well as too narrow, and the levels' depths err with it. The edges' error also passes into the formation energies of charged states, and of those with a shallow or localised carrier.", "The remaining notes are on the crystal's structure and ground state.", "The gap in r²SCAN is typically 20 to 30% too narrow, by our tests.", "With spin–orbit coupling a gap in r²SCAN is usually too narrow, so it needn't be nearer the real one than the gap without."], "caution": "Some of these results are doubtful; see the notes after them.", "structure": {"cell": {"a": 4.696, "c": 18.359}, "sites": [["Li", "2c", "1/3", "2/3", 0.25], ["Mg", "4e", 0, 0, 0.1493], ["Mg", "4f", "1/3", "2/3", 0.5525], ["Os", "4f", "1/3", "2/3", 0.1046], ["H", "2b", 0, 0, 0.25], ["H", "12k", 0.1648, 0.3296, 0.0514], ["H", "12k", 0.4992, 0.9984, 0.1604]], "relaxed_in": "r²SCAN", "starting_structure": "a calculated one from the Materials Project"}, "values": {"host_band_gap_eV": 4.59, "stable_charges": [1, 0], "further_charges_may_be_stable": true, "transition_levels": [{"charges": "+1/0", "above_valence_band_eV": null, "below_conduction_band_eV": null}], "formation_energy_with_fermi_level_at_valence_band_top_eV": {"+1": -2.65, "0": null, "-1": 5.61}, "formation_energy_with_fermi_level_in_mid_gap_eV": -0.35, "growth_for_these_energies": {"chemical_potentials_from_elements_at_0_K_eV": {"Sc": -1.15, "Mg": 0.0}, "in_equilibrium_with": ["elemental Mg", "solid ScH₂ from the Materials Project", "solid Li₄OsH₆ from the Materials Project", "solid Mg₂OsH₄ (structure by analogy)"]}, "unpaired_electrons": {"+1": 0, "0": 1}}, "ground_state": {"method": "r²SCAN", "program": "our DFT code", "energy_above_hull_meV_per_atom": 0, "magnetic_order": "none"}, "notes_on_the_results": {"notes": ["Aligned by the mean electrostatic potential, HSE06's valence-band top lies 0.60 eV below r²SCAN's, and its conduction-band bottom 0.28 eV above r²SCAN's, whose gap is 3.71 eV with the supercell's settings. These values leave out spin–orbit coupling, which narrows the ground state's gap by 0.13 eV. Unless it is said below, a deep level stays put while those edges move, so its depth changes by that edge's shift.", "It isn't known whether the defect can turn negative.", "At a charge of +1, it has 12 H at 2.29 to 2.38 Å, where Mg had 12 H at 2.35 to 2.40 Å. At a charge of 0 the defect has the localised electron. 54% of its orbital is on one Sc, with 29% in all on three Os nearby. The Sc's 12 bonds to H, of 2.29 to 2.38 Å, change by between −0.15 and +0.11 Å.", "By these energies the crystal can't form from H₂ at 1000 K and 1 bar (−0.71 eV for H), so the growth that needs the least of that gas is taken, whether or not it is the best.", "The following capture's numbers are only for information, and aren't settled, since the energy of one of its two charges isn't. At a charge of 0 the defect can capture a hole from the valence-band top, which frees 3.58 eV. The atoms then move, by 2.1 amu^½ Å in mass-weighted distance, and give 0.58 eV to phonons, so the emission peaks at 3.00 eV. Of that relaxation, 0.24 eV is the correction for the cell's size, mostly for the ions' polarisation beyond it. The motion and its forces are only those within the cell. By the forces that set off that motion, the phonons' mean energy is 89 meV, and so the Huang–Rhys factor is 6.5. That makes the band 0.54 eV wide at half its height in the cold, and 0.55 eV at 300 K. The two states' parabolas cross 3.9 eV up, which is the classical barrier to capture without light. Any error in HSE06's gap passes into these energies.", "At a charge of 0 the electron settles deeply on Sc, whose empty d levels r²SCAN may put far too low, so that charge's energy and levels aren't settled.", "These numbers aren't settled, and are only for information. With the Fermi level at the valence-band top, the formation energy came out at 0.93 eV at a charge of 0. A localised carrier's energy is from an orbital of the distorted cell without it, and moves with its band edge from r²SCAN to HSE06. Counted from the valence-band top, the runs put the level (+1/0) at 3.58 eV.", "With the Fermi level less than 2.65 eV above the valence-band top its energy is below zero, so it would form until it had pushed the Fermi level back."], "on_the_method": {"known_error": "Twenty donors' levels were 0.15 eV from measured ones on average, but the seven deeper than 0.1 eV were 0.4 off and the worst 1.4; formation energies were 0.5 eV off for Schottky and Frenkel pairs, nearly all in halides, and a like calculation of neutral oxygen vacancies was 0.8 eV off."}}, "run_times": {"this_property": ["Our DFT code, HSE06 single point with band energies (40 atoms, 16 k-points, bands at 1 k-point): 35 s on 16 vCPUs (AMD EPYC).", "Our DFT code, r²SCAN single point with band energies (40 atoms, 72 k-points, bands at 4 k-points): 14 s on 4 vCPUs (AMD EPYC).", "Our DFT code, r²SCAN DFPT Γ-point phonons, permittivity and Born charges with their ground state (40 atoms, 50 k-points, further k-points of its own for the field's response): 68 s on 16 vCPUs (AMD EPYC).", "pydefect, finite-size charge corrections, 18 runs: 2 to 12 s each on 4 vCPUs (AMD EPYC), summing to 66 s.", "Its runs, timed or not, include those on the perfect crystal, and any on an element, but not those behind its hull of competing phases."]}}